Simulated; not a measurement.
{"material": "amorphous La₂Hf₂O₇", "defect": "In in place of Hf", "method": "These results are calculated by density functional theory, in the hybrid HSE06 unless a key names another functional. The film is modelled by 6 periodic cells, with no surface, which were chosen from 8 for a low energy and a wide gap. First the learned potential PET-MAD-S 1.6 quenched them from the melt at about 80 K/ps, with springs to keep hot anions from pairing. r²SCAN then aged each by keeping whichever of over 100 local disturbances lowered it, and r²SCAN+rVV10 relaxed it to zero stress. Plain r²SCAN then relaxed its atoms once more. Each site is a random Hf atom of a cell. The film only relaxes about the defect, and isn't melted or annealed with it, so an impurity that was there during growth may be bonded otherwise. Our plane-wave PAW DFT code relaxed each charge at fixed volume and spin, first in r²SCAN (500 eV) from distorted starts and from the neighbouring charges' structures, and then in HSE06 (450 eV) from the best of those, at Γ. Spin–orbit coupling and zero-point motion are left out. Charged cells have Kumagai and Oba's correction, and vertical levels that of Gake et al., both in our own code, with the film's dielectric constants from perturbation theory in r²SCAN, at Γ in one to three of its cells.", "known_error": "In our tests, mostly on vacancies, H and main-group guests in oxides and nitrides, a site's thermodynamic level in HSE06 moved by 0.05 eV in VASP at the same structures (root mean square), by 0.2 in a cell four times as large, and by 0.2 with 60% more starts, which moved a mean of six sites by 0.1. Most hardly moved, and a few by 1 eV or more. Those starts moved HSE06's vertical levels by 0.4 eV, and formation energies in both HSE06 and r²SCAN by 0.2, apart from two sites in Si₃N₄. Where we compared them, HSE06's gaps of such cells lay from about 1.5 eV under measured ones (SiO₂ and AlN) to about 1 over (Nb₂O₅), so whether a level near an edge is in a real film's gap isn't settled.", "check_against_measurements": "In HSE06, eleven vertical levels in amorphous oxides were 0.9 eV from measured absorption, photoemission and detrapping energies (root mean square), which misses our bar of 0.6, though an absorption also has the attraction that these leave out. The error in a change was 1.2 eV, against 2.1 for predicting none. HSE06's thermodynamic levels in two silicate glasses failed against redox potentials in melts: under 80% of pairs were in order, and changes were worse than predicting none. A melt compensates each charge and these cells don't, and the errors follow the defect's charge, by about 1 eV for each unit.", "definitions": "A level is the Fermi level at which two relaxed charges are equal in energy, whatever barrier lies between them. A vertical level keeps the atoms of its first charge, and has no attraction between electron and hole. Each method's edges are its own highest filled and lowest empty levels of the same cell with nothing added. They can be tail states, and they and the film's own traps can lie on the miscoordinated atoms that a fast quench leaves. U is the level at which a charge gains an electron less that at which it loses one. It is given only at sites where every carrier is on or beside the defect, and the spin on the In changes in both steps with no bond between anions made or broken, so its mean needn't be the difference of the mean levels. A carrier counts as spread if under about half of it lies in a sphere of 15 atoms' volume. So small a cell can't hold a shallow, hydrogen-like state. A state with no unpaired electron is spin-restricted. Each method has its own state of each charge, which is the lowest that it found, except that one with a spread carrier has to be 0.7 eV lower to count, and one with a carrier trapped elsewhere 0.5 eV. Charges that weren't tried can be lower, as the film itself can trap further carriers. A bond is any contact within 0.45 Å of the covalent radii's sum that no third atom bridges at over 80°. Formation energies have the Fermi level at the method's own valence edge, and exchange atoms with tetragonal In and hcp Hf. They leave out what the glass itself gained, where undoing the defect shows a gain. If the In held all the change, its formal valence would be the charge plus 4. An atom's spin or share is that in its Voronoi cell.", "charges_tried": ["0", "−1", "−2", "−3"], "site": "4 of 6", "place_angstrom": [8.45, 10.87, 1.61], "bonds_of_the_Hf_that_was_there_in_r2scan": "O at 2.01, O at 2.02, O at 2.04, O at 2.04, O at 2.18, O at 2.33 Å", "the_host_cells_atoms_by_number_of_bonds_in_r2scan": {"Hf": {"5": 1, "6": 17, "7": 2}, "La": {"6": 4, "7": 8, "8": 8}, "O": {"3": 20, "4": 45, "5": 5}}, "structure_before_relaxing_made_from_the_r2scan_host": {"lattice_angstrom": [[12.115, -0.033, -0.214], [-0.045, 11.335, 0.431], [-0.214, 0.438, 11.78]], "positions_angstrom": {"Hf1": [11.78, 10.47, 8.44], "Hf2": [11.48, 3.93, 7.73], "Hf3": [9.58, 3.86, 5.01], "Hf4": [0.79, 9.04, 11.22], "Hf5": [2.85, 4.09, 6.02], "Hf6": [7.45, 6.61, 6.14], "Hf7": [3.9, 0.92, 6.34], "Hf8": [0.33, 4.53, 2.94], "Hf9": [9.49, 1.21, 7.01], "Hf10": [3.72, 2.42, 3.08], "Hf11": [0.78, 6.91, 5.06], "Hf12": [2.95, 10.09, 8.84], "Hf13": [5.0, 4.72, 8.55], "Hf14": [10.8, 7.06, 7.2], "Hf15": [3.25, 10.85, 0.73], "Hf16": [1.59, 2.28, 0.96], "Hf17": [5.7, 8.06, 9.37], "Hf18": [6.61, 2.56, 7.28], "Hf19": [7.06, 6.31, 0.39], "La20": [6.86, 10.0, 6.96], "La21": [9.32, 9.34, 10.6], "La22": [10.02, 10.01, 4.84], "La23": [6.19, 8.54, 3.3], "La24": [4.07, 7.78, 6.28], "La25": [6.25, 0.02, 9.93], "La26": [6.33, 4.81, 3.33], "La27": [10.46, 1.84, 10.33], "La28": [0.29, 1.5, 4.88], "La29": [9.88, 6.97, 2.95], "La30": [3.67, 7.39, 0.85], "La31": [7.24, 1.2, 3.9], "La32": [8.31, 4.99, 9.38], "La33": [9.49, 2.85, 1.51], "La34": [5.47, 3.1, 11.91], "La35": [1.91, 6.31, 9.0], "La36": [11.8, 10.57, 1.74], "La37": [2.81, 10.19, 4.06], "La38": [11.21, 5.88, 11.34], "La39": [2.29, 2.3, 9.07], "O40": [7.58, 1.0, 8.11], "O41": [5.24, 6.16, 1.79], "O42": [2.29, 2.12, 6.02], "O43": [8.21, 2.67, 5.99], "O44": [6.75, 4.71, 7.19], "O45": [4.05, 3.92, 4.35], "O46": [6.97, 4.8, 12.55], "O47": [9.63, 3.07, 8.34], "O48": [9.87, 9.27, 2.55], "O49": [8.52, 11.35, 6.06], "O50": [7.59, 1.73, 12.24], "O51": [6.16, 7.61, 7.41], "O52": [1.59, 9.38, 1.24], "O53": [10.88, 2.55, 6.19], "O54": [3.54, 2.99, 1.12], "O55": [4.48, 3.05, 7.15], "O56": [9.78, 11.3, 12.07], "O57": [3.11, 10.34, 6.75], "O58": [7.2, 10.55, 3.19], "O59": [10.81, 5.15, 6.13], "O60": [11.02, 7.76, 5.17], "O61": [11.36, 5.74, 8.77], "O62": [7.73, 6.93, 2.14], "O63": [3.67, 7.91, 8.76], "O64": [8.89, 6.51, 7.61], "O65": [11.16, 8.19, 11.64], "O66": [5.08, 9.94, 8.79], "O67": [8.05, 8.41, 5.41], "O68": [10.08, 0.16, 8.59], "O69": [0.92, 4.24, 1.02], "O70": [11.79, 10.57, 10.49], "O71": [5.17, 9.45, 5.15], "O72": [1.14, 8.99, 9.14], "O73": [6.03, 5.98, 9.76], "O74": [3.68, 5.57, 7.15], "O75": [4.15, 9.44, 2.09], "O76": [1.37, 4.11, 7.54], "O77": [9.55, 0.65, 2.72], "O78": [3.93, 0.82, 4.26], "O79": [6.22, 3.16, 9.29], "O80": [11.11, 11.31, 6.64], "O81": [1.38, 11.53, 8.6], "O82": [5.44, 8.06, 11.37], "O83": [8.5, 6.93, 11.04], "O84": [0.31, 10.76, 4.24], "O85": [9.7, 4.05, 11.02], "O86": [10.61, 5.0, 1.75], "O87": [2.54, 0.59, 1.94], "O88": [2.93, 9.93, 10.95], "O89": [0.16, 6.55, 3.17], "O90": [1.44, 4.99, 4.81], "O91": [0.82, 7.02, 7.06], "O92": [1.57, 7.12, 11.24], "O93": [8.52, 5.58, 4.7], "O94": [7.6, 9.7, 0.21], "O95": [7.38, 9.25, 9.27], "O96": [3.92, 0.7, 8.39], "O97": [11.09, 3.34, 3.69], "O98": [11.78, 1.6, 0.8], "O99": [5.69, 2.5, 2.6], "O100": [1.88, 1.43, 11.23], "O101": [4.89, 11.77, 0.14], "O102": [10.6, 8.78, 8.16], "O103": [5.83, 6.6, 4.84], "O104": [2.37, 7.94, 4.63], "O105": [1.59, 2.78, 3.08], "O106": [3.48, 4.38, 9.75], "O107": [12.21, 2.99, 9.39], "O108": [5.9, 1.05, 6.05], "O109": [8.31, 3.3, 3.45], "In110": [8.45, 10.87, 1.61]}}, "gap_in_hse06_ev": 5.4, "gap_in_r2scan_ev": 4.3, "levels": [{"charges": "0/−1", "above_valence_edge_in_hse06_ev": 1.24, "below_conduction_edge_in_hse06_ev": 4.16, "above_valence_edge_in_r2scan_ev": 0.61, "notes_on_hse06": ["Here the spin changes on the atoms beside the In, and hardly on the In itself."]}, {"charges": "−1/−2", "above_valence_edge_in_hse06_ev": 4.61, "below_conduction_edge_in_hse06_ev": 0.79, "above_valence_edge_in_r2scan_ev": 3.88}, {"charges": "−2/−3", "above_valence_edge_in_hse06_ev": 3.86, "below_conduction_edge_in_hse06_ev": 1.54, "above_valence_edge_in_r2scan_ev": 2.86}, {"charges": "−1/−3", "above_valence_edge_in_hse06_ev": 4.24, "below_conduction_edge_in_hse06_ev": 1.17, "above_valence_edge_in_r2scan_ev": 3.37}], "vertical_levels": [{"from_charge": "0", "to_charge": "−1", "above_valence_edge_in_hse06_ev": 2.9, "below_conduction_edge_in_hse06_ev": 2.51}, {"from_charge": "−1", "to_charge": "0", "above_valence_edge_in_hse06_ev": -0.06, "below_conduction_edge_in_hse06_ev": 5.46, "notes_on_hse06": ["Here it lies within the valence band."]}, {"from_charge": "−2", "to_charge": "−1", "above_valence_edge_in_hse06_ev": 2.62, "below_conduction_edge_in_hse06_ev": 2.79}, {"from_charge": "−2", "to_charge": "−3", "above_valence_edge_in_hse06_ev": 5.01, "below_conduction_edge_in_hse06_ev": 0.39}, {"from_charge": "−3", "to_charge": "−2", "above_valence_edge_in_hse06_ev": 2.02, "below_conduction_edge_in_hse06_ev": 3.38}], "u_by_charge_in_hse06_ev": {"−2": -0.75}, "states_in_hse06": [{"charge": "0", "unpaired_electrons": 1, "carriers": "on or beside the defect", "lowest_of_the_charges_tried_at_fermi_levels": "below 1.24 eV", "formation_energy_in_r2scan_ev": 7.69, "bonds_of_the_added_In": "O at 2.04, O at 2.08, O at 2.15, O at 2.15, O at 2.20, O at 2.46 Å", "atoms_with_most_spin": [{"atom": "O94", "spin": 0.69, "from_the_added_atom_angstrom": 2.2, "bonds": "In at 2.15, La at 2.47, La at 2.50 Å"}, {"atom": "O56", "spin": 0.3, "from_the_added_atom_angstrom": 2.1, "bonds": "In at 2.08, La at 2.43, La at 2.44, La at 2.49 Å"}], "other_minima": [{"uncorrected_energy_over_this_in_hse06_ev": 0.18, "unpaired_electrons": 1}, {"uncorrected_energy_over_this_in_hse06_ev": 0.48, "unpaired_electrons": 1}], "unpaired_electrons_tried_in_either_method": [1], "starts": {"HSE06": 5, "r²SCAN": 10}, "largest_force_ev_per_angstrom": 0.012, "relaxed_positions_of_atoms_that_moved_over_0.15_angstrom": {"La21": [9.37, 9.26, 10.47], "O48": [10.02, 9.21, 2.64], "O50": [7.58, 1.89, 12.35], "O56": [9.6, 11.17, 11.95], "O77": [9.67, 0.67, 2.86], "O94": [7.75, 9.7, 0.14], "O107": [12.17, 2.85, 9.32], "In110": [8.48, 10.92, 1.76]}}, {"charge": "−1", "unpaired_electrons": 0, "lowest_of_the_charges_tried_at_fermi_levels": "above 1.24 eV and below 4.24 eV", "formation_energy_in_r2scan_ev": 8.31, "correction_included_in_hse06_ev": 0.16, "bonds_of_the_added_In": "O at 2.04, O at 2.05, O at 2.06, O at 2.14, O at 2.43 Å", "unpaired_electrons_tried_in_either_method": [0], "starts": {"HSE06": 2, "r²SCAN": 12}, "largest_force_ev_per_angstrom": 0.02, "relaxed_positions_of_atoms_that_moved_over_0.15_angstrom": {"La28": [0.14, 1.44, 4.74], "La33": [9.71, 2.73, 1.61], "La34": [5.6, 3.0, 12.1], "O41": [5.28, 6.43, 1.96], "O46": [6.77, 4.95, 12.62], "O48": [10.05, 9.2, 2.59], "O50": [7.56, 1.85, 12.87], "O58": [7.55, 10.43, 3.44], "O77": [10.11, 0.76, 3.16], "O84": [0.49, 10.69, 4.24], "O94": [7.59, 9.69, 0.06]}}, {"charge": "−2", "unpaired_electrons": 1, "carriers": "on or beside the defect", "formation_energy_in_r2scan_ev": 12.19, "correction_included_in_hse06_ev": 0.41, "bonds_of_the_added_In": "O at 2.08, O at 2.14, O at 2.16 Å", "atoms_with_most_spin": [{"atom": "In110", "spin": 0.39}, {"atom": "O56", "spin": 0.14, "from_the_added_atom_angstrom": 2.1, "bonds": "In at 2.14, La at 2.30, La at 2.39, La at 2.86 Å"}], "other_minima": [{"uncorrected_energy_over_this_in_hse06_ev": 0.43, "unpaired_electrons": 1}, {"uncorrected_energy_over_this_in_hse06_ev": 0.43, "unpaired_electrons": 1, "carriers": "some trapped elsewhere in the film"}, {"uncorrected_energy_over_this_in_hse06_ev": 0.57, "unpaired_electrons": 1}], "unpaired_electrons_tried_in_either_method": [1], "starts": {"HSE06": 4, "r²SCAN": 17}, "largest_force_ev_per_angstrom": 0.013, "relaxed_positions_of_atoms_that_moved_over_0.15_angstrom": {"Hf19": [7.22, 6.36, 0.57], "La21": [9.36, 9.11, 10.54], "La23": [6.42, 8.58, 3.32], "La25": [6.41, 0.04, 9.87], "La26": [6.32, 4.82, 3.61], "La28": [0.08, 1.42, 4.72], "La29": [9.85, 6.94, 2.8], "La30": [3.82, 7.43, 0.88], "La31": [7.07, 1.16, 3.78], "La32": [8.14, 4.93, 9.57], "La33": [9.1, 3.38, 1.48], "La36": [11.98, 10.56, 2.02], "La37": [3.02, 10.21, 4.05], "La38": [11.35, 5.73, 11.23], "O41": [5.53, 6.32, 1.95], "O42": [2.27, 2.11, 5.84], "O43": [8.23, 2.72, 6.16], "O45": [3.93, 4.04, 4.35], "O46": [6.96, 4.73, 11.79], "O48": [10.33, 9.16, 2.66], "O50": [7.44, 1.96, 13.0], "O51": [6.18, 7.78, 7.39], "O56": [8.36, 11.09, 11.41], "O58": [7.7, 10.47, 3.34], "O59": [10.73, 5.1, 6.3], "O62": [8.11, 5.42, 2.15], "O65": [11.27, 8.02, 11.53], "O70": [11.67, 10.51, 10.62], "O71": [5.28, 9.54, 5.09], "O73": [5.91, 6.05, 9.48], "O75": [4.35, 9.44, 2.05], "O77": [10.48, 0.53, 3.21], "O78": [4.11, 0.88, 4.21], "O84": [0.78, 10.66, 4.33], "O86": [10.78, 5.08, 1.58], "O92": [1.78, 7.17, 11.26], "O94": [8.01, 7.95, 1.52], "O97": [11.01, 3.56, 3.68], "O98": [11.98, 1.37, 0.59], "O99": [5.61, 2.69, 2.68], "O100": [2.21, 1.52, 11.18], "O101": [5.12, 11.65, 0.21], "O109": [8.23, 3.13, 3.66], "In110": [8.84, 11.07, 1.71]}}, {"charge": "−3", "unpaired_electrons": 0, "carriers": "on or beside the defect", "lowest_of_the_charges_tried_at_fermi_levels": "above 4.24 eV", "formation_energy_in_r2scan_ev": 15.05, "correction_included_in_hse06_ev": 0.76, "bonds_of_the_added_In": "O at 2.11, O at 2.17, O at 2.26, La at 3.32, La at 3.45 Å", "other_minima": [{"uncorrected_energy_over_this_in_hse06_ev": 0.11, "unpaired_electrons": 0}], "unpaired_electrons_tried_in_either_method": [0, 2], "starts": {"HSE06": 2, "r²SCAN": 32}, "largest_force_ev_per_angstrom": 0.013, "relaxed_positions_of_atoms_that_moved_over_0.15_angstrom": {"Hf6": [7.47, 6.45, 6.31], "Hf14": [10.52, 7.11, 7.15], "La20": [6.88, 9.92, 6.82], "La23": [6.26, 8.74, 3.22], "La25": [6.13, 0.2, 9.72], "La28": [0.08, 1.46, 4.74], "La31": [7.56, 1.08, 3.95], "La32": [8.19, 4.77, 9.59], "La36": [11.62, 10.47, 1.76], "O40": [7.58, 1.16, 8.13], "O44": [6.59, 4.66, 7.06], "O48": [10.13, 9.12, 2.8], "O49": [8.55, 11.34, 6.35], "O50": [7.74, 2.2, 11.64], "O56": [9.64, 11.29, 12.14], "O58": [7.57, 10.04, 4.46], "O62": [7.77, 7.09, 2.13], "O64": [8.86, 6.09, 7.83], "O67": [8.69, 8.08, 6.21], "O71": [4.94, 9.39, 4.95], "O77": [9.89, 0.88, 3.5], "O79": [6.07, 3.17, 9.2], "O85": [9.83, 4.12, 11.07], "O87": [2.67, 0.65, 1.92], "O91": [0.66, 7.09, 7.11], "O94": [7.44, 9.81, -0.24], "O95": [7.45, 9.12, 9.06], "O103": [6.03, 6.74, 4.8], "O107": [12.12, 2.8, 9.26], "In110": [7.94, 11.1, 1.35]}}]}